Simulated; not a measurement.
{"formula": "BaCr2(P2O7)2", "space_group": "P-1", "property": "shifts of the vibrations at Γ with pressure", "method": {"name": "harmonic modes at Γ, from force constants by displacements in r²SCAN+U, in cells with 2% less and more volume, with the shape and atoms relaxed, in the same magnetic order", "program": "The DFT code, with our own scripts for the modes and their slopes", "known_error": "We haven't tested a magnet's slopes against measurement, but in 14 insulators without moments, half of 62 measured slopes, all under 10 cm⁻¹ per GPa, were met within 0.4."}, "notes": ["A Grüneisen parameter is −d ln ν/d ln V, and a slope is that times the frequency over the bulk modulus, both at zero pressure and 0 K.", "In our tests, two codes' Grüneisen parameters differed by up to 0.15 for lines above 170 cm⁻¹, and mostly by up to 0.4 for those from 90 to 150, and none under 90 was compared. For a line near 90 cm⁻¹ that pressure softens fast, they were −5.9 and −4.4.", "Polar modes are taken at their transverse frequencies.", "The cell's angles change too, so the axes' changes needn't add up to the volume's.", "The remaining notes are on the crystal's structure and ground state.", "In our tests on oxides, the gap in r²SCAN with a U missed measured ones by 0.5 eV on average, and was about as often too wide as too narrow.", "r²SCAN+U can choose the wrong magnetic order, or give one to a crystal that really has none."], "structure": {"cell": {"a": 6.151, "b": 6.2, "c": 7.812, "alpha": 96.53, "beta": 101.63, "gamma": 105.53}, "sites": [["Ba", "1a", 0, 0, 0], ["Cr", "2i", 0.3746, 0.6916, 0.2263], ["P", "2i", 0.181, 0.4619, 0.805], ["P", "2i", 0.4822, 0.2471, 0.3355], ["O", "2i", 0.0685, 0.684, 0.2703], ["O", "2i", 0.2138, 0.6395, 0.9675], ["O", "2i", 0.2574, 0.6019, 0.6559], ["O", "2i", 0.3156, 0.3649, 0.2386], ["O", "2i", 0.3297, 0.3028, 0.8398], ["O", "2i", 0.4314, 0.0193, 0.2155], ["O", "2i", 0.4664, 0.2329, 0.5226]], "relaxed_in": "r²SCAN+U (U = 1 eV on Cr)", "starting_structure": "a calculated one from the Materials Project"}, "values": {"highest_mode_slope_cm-1_per_GPa": 2.4, "highest_mode_gruneisen_parameter": 0.12, "least_gruneisen_parameter_of_modes_from_50_cm-1": 0.12, "modes": [{"frequency_cm-1": 65, "symmetry": "Au", "allowed_in": "infrared", "gruneisen_parameter": 3.8, "slope_cm-1_per_GPa": 4.2, "kinetic_energy_and_motion": "Ba 76%"}, {"frequency_cm-1": 106, "symmetry": "Au", "allowed_in": "infrared", "gruneisen_parameter": 3.4, "slope_cm-1_per_GPa": 5.9, "kinetic_energy_and_motion": "Ba 75%"}, {"frequency_cm-1": 110, "symmetry": "Ag", "allowed_in": "Raman", "gruneisen_parameter": 0.5, "slope_cm-1_per_GPa": 0.9, "kinetic_energy_and_motion": "O 59%, Cr 23%, P 18%"}, {"frequency_cm-1": 127, "symmetry": "Au", "allowed_in": "infrared", "gruneisen_parameter": 1.7, "slope_cm-1_per_GPa": 3.5, "kinetic_energy_and_motion": "Ba 69%, O 17%"}, {"frequency_cm-1": 129, "symmetry": "Ag", "allowed_in": "Raman", "gruneisen_parameter": 2.0, "slope_cm-1_per_GPa": 4.3, "kinetic_energy_and_motion": "O 62%, P 20%, Cr 18%"}, {"frequency_cm-1": 163, "symmetry": "Ag", "allowed_in": "Raman", "gruneisen_parameter": 1.9, "slope_cm-1_per_GPa": 5.3, "kinetic_energy_and_motion": "O 76%, P 17%; turns P₂O₇ groups"}, {"frequency_cm-1": 182, "symmetry": "Ag", "allowed_in": "Raman", "gruneisen_parameter": 0.82, "slope_cm-1_per_GPa": 2.5, "kinetic_energy_and_motion": "O 76%, P 15%"}, {"frequency_cm-1": 184, "symmetry": "Au", "allowed_in": "infrared", "gruneisen_parameter": 1.28, "slope_cm-1_per_GPa": 3.9, "kinetic_energy_and_motion": "O 81%; turns P₂O₇ groups"}, {"frequency_cm-1": 186, "symmetry": "Ag", "allowed_in": "Raman", "gruneisen_parameter": 0.98, "slope_cm-1_per_GPa": 3.0, "kinetic_energy_and_motion": "O 77%, P 16%"}, {"frequency_cm-1": 206, "symmetry": "Au", "allowed_in": "infrared", "gruneisen_parameter": 0.61, "slope_cm-1_per_GPa": 2.1, "kinetic_energy_and_motion": "O 77%, P 19%; turns P₂O₇ groups"}, {"frequency_cm-1": 212, "symmetry": "Au", "allowed_in": "infrared", "gruneisen_parameter": 0.6, "slope_cm-1_per_GPa": 2.1, "kinetic_energy_and_motion": "O 92%; bends P₂O₇ groups"}, {"frequency_cm-1": 216, "symmetry": "Ag", "allowed_in": "Raman", "gruneisen_parameter": 0.73, "slope_cm-1_per_GPa": 2.6, "kinetic_energy_and_motion": "O 57%, P 25%, Cr 18%"}, {"frequency_cm-1": 228, "symmetry": "Ag", "allowed_in": "Raman", "gruneisen_parameter": 1.32, "slope_cm-1_per_GPa": 5.0, "kinetic_energy_and_motion": "O 78%, P 20%"}, {"frequency_cm-1": 240, "symmetry": "Au", "allowed_in": "infrared", "gruneisen_parameter": 0.65, "slope_cm-1_per_GPa": 2.6, "kinetic_energy_and_motion": "O 81%; bends P₂O₇ groups"}, {"frequency_cm-1": 251, "symmetry": "Ag", "allowed_in": "Raman", "gruneisen_parameter": 0.65, "slope_cm-1_per_GPa": 2.7, "kinetic_energy_and_motion": "O 72%, Cr 18%; bends P₂O₇ groups"}, {"frequency_cm-1": 253, "symmetry": "Au", "allowed_in": "infrared", "gruneisen_parameter": 0.33, "slope_cm-1_per_GPa": 1.4, "kinetic_energy_and_motion": "O 89%; turns P₂O₇ groups"}, {"frequency_cm-1": 271, "symmetry": "Au", "allowed_in": "infrared", "gruneisen_parameter": 0.47, "slope_cm-1_per_GPa": 2.1, "kinetic_energy_and_motion": "O 70%, Cr 16%; bends P₂O₇ groups"}, {"frequency_cm-1": 272, "symmetry": "Ag", "allowed_in": "Raman", "gruneisen_parameter": 0.56, "slope_cm-1_per_GPa": 2.5, "kinetic_energy_and_motion": "O 62%, Cr 34%"}, {"frequency_cm-1": 302, "symmetry": "Ag", "allowed_in": "Raman", "gruneisen_parameter": 0.73, "slope_cm-1_per_GPa": 3.6, "kinetic_energy_and_motion": "O 57%, Cr 25%, P 18%"}, {"frequency_cm-1": 310, "symmetry": "Au", "allowed_in": "infrared", "gruneisen_parameter": 0.39, "slope_cm-1_per_GPa": 2.0, "kinetic_energy_and_motion": "O 83%; bends P₂O₇ groups"}, {"frequency_cm-1": 324, "symmetry": "Ag", "allowed_in": "Raman", "gruneisen_parameter": 0.61, "slope_cm-1_per_GPa": 3.3, "kinetic_energy_and_motion": "O 71%, Cr 23%; bends P₂O₇ groups"}, {"frequency_cm-1": 340, "symmetry": "Au", "allowed_in": "infrared", "gruneisen_parameter": 0.55, "slope_cm-1_per_GPa": 3.1, "kinetic_energy_and_motion": "O 77%, Cr 15%; bends P₂O₇ groups"}, {"frequency_cm-1": 347, "symmetry": "Au", "allowed_in": "infrared", "gruneisen_parameter": 0.56, "slope_cm-1_per_GPa": 3.2, "kinetic_energy_and_motion": "O 72%, Cr 17%; bends P₂O₇ groups"}, {"frequency_cm-1": 351, "symmetry": "Ag", "allowed_in": "Raman", "gruneisen_parameter": 0.38, "slope_cm-1_per_GPa": 2.2, "kinetic_energy_and_motion": "O 80%, P 19%; bends P₂O₇ groups"}, {"frequency_cm-1": 360, "symmetry": "Au", "allowed_in": "infrared", "gruneisen_parameter": 0.66, "slope_cm-1_per_GPa": 4.0, "kinetic_energy_and_motion": "Cr 46%, O 43%"}, {"frequency_cm-1": 364, "symmetry": "Ag", "allowed_in": "Raman", "gruneisen_parameter": 0.52, "slope_cm-1_per_GPa": 3.1, "kinetic_energy_and_motion": "O 67%, Cr 27%; bends P₂O₇ groups"}, {"frequency_cm-1": 393, "symmetry": "Au", "allowed_in": "infrared", "gruneisen_parameter": 0.97, "slope_cm-1_per_GPa": 6.4, "kinetic_energy_and_motion": "O 57%, Cr 36%"}, {"frequency_cm-1": 412, "symmetry": "Ag", "allowed_in": "Raman", "gruneisen_parameter": 0.83, "slope_cm-1_per_GPa": 5.7, "kinetic_energy_and_motion": "O 74%, Cr 19%; bends P₂O₇ groups"}, {"frequency_cm-1": 419, "symmetry": "Ag", "allowed_in": "Raman", "gruneisen_parameter": 0.83, "slope_cm-1_per_GPa": 5.8, "kinetic_energy_and_motion": "O 67%, Cr 26%; bends P₂O₇ groups"}, {"frequency_cm-1": 422, "symmetry": "Au", "allowed_in": "infrared", "gruneisen_parameter": 0.76, "slope_cm-1_per_GPa": 5.4, "kinetic_energy_and_motion": "O 74%, Cr 23%; bends P₂O₇ groups"}, {"frequency_cm-1": 434, "symmetry": "Au", "allowed_in": "infrared", "gruneisen_parameter": 0.52, "slope_cm-1_per_GPa": 3.7, "kinetic_energy_and_motion": "O 86%; bends P₂O₇ groups"}, {"frequency_cm-1": 447, "symmetry": "Ag", "allowed_in": "Raman", "gruneisen_parameter": 0.39, "slope_cm-1_per_GPa": 2.9, "kinetic_energy_and_motion": "O 90%; bends P₂O₇ groups"}, {"frequency_cm-1": 493, "symmetry": "Au", "allowed_in": "infrared", "gruneisen_parameter": 0.28, "slope_cm-1_per_GPa": 2.3, "kinetic_energy_and_motion": "O 61%, P 30%; bends P₂O₇ groups"}, {"frequency_cm-1": 517, "symmetry": "Au", "allowed_in": "infrared", "gruneisen_parameter": 0.76, "slope_cm-1_per_GPa": 6.5, "kinetic_energy_and_motion": "O 74%; bends P₂O₇ groups"}, {"frequency_cm-1": 525, "symmetry": "Ag", "allowed_in": "Raman", "gruneisen_parameter": 0.36, "slope_cm-1_per_GPa": 3.2, "kinetic_energy_and_motion": "O 72%, P 21%; bends P₂O₇ groups"}, {"frequency_cm-1": 528, "symmetry": "Ag", "allowed_in": "Raman", "gruneisen_parameter": 0.73, "slope_cm-1_per_GPa": 6.4, "kinetic_energy_and_motion": "O 76%; bends P₂O₇ groups"}, {"frequency_cm-1": 554, "symmetry": "Au", "allowed_in": "infrared", "gruneisen_parameter": 0.4, "slope_cm-1_per_GPa": 3.6, "kinetic_energy_and_motion": "O 64%, P 28%; bends P₂O₇ groups"}, {"frequency_cm-1": 562, "symmetry": "Ag", "allowed_in": "Raman", "gruneisen_parameter": 0.41, "slope_cm-1_per_GPa": 3.8, "kinetic_energy_and_motion": "O 63%, P 31%; bends P₂O₇ groups"}, {"frequency_cm-1": 582, "symmetry": "Ag", "allowed_in": "Raman", "gruneisen_parameter": 0.3, "slope_cm-1_per_GPa": 2.9, "kinetic_energy_and_motion": "O 73%, P 26%; bends P₂O₇ groups"}, {"frequency_cm-1": 584, "symmetry": "Au", "allowed_in": "infrared", "gruneisen_parameter": 0.31, "slope_cm-1_per_GPa": 3.0, "kinetic_energy_and_motion": "O 70%, P 29%; bends P₂O₇ groups"}, {"frequency_cm-1": 591, "symmetry": "Au", "allowed_in": "infrared", "gruneisen_parameter": 0.15, "slope_cm-1_per_GPa": 1.4, "kinetic_energy_and_motion": "O 76%, P 22%; bends P₂O₇ groups"}, {"frequency_cm-1": 607, "symmetry": "Ag", "allowed_in": "Raman", "gruneisen_parameter": 0.15, "slope_cm-1_per_GPa": 1.5, "kinetic_energy_and_motion": "O 82%; bends P₂O₇ groups"}, {"frequency_cm-1": 630, "symmetry": "Au", "allowed_in": "infrared", "gruneisen_parameter": 0.39, "slope_cm-1_per_GPa": 4.0, "kinetic_energy_and_motion": "O 72%, P 24%; bends P₂O₇ groups"}, {"frequency_cm-1": 637, "symmetry": "Ag", "allowed_in": "Raman", "gruneisen_parameter": 0.39, "slope_cm-1_per_GPa": 4.1, "kinetic_energy_and_motion": "O 69%, P 25%; bends P₂O₇ groups"}, {"frequency_cm-1": 768, "symmetry": "Au", "allowed_in": "infrared", "gruneisen_parameter": 0.39, "slope_cm-1_per_GPa": 5.0, "kinetic_energy_and_motion": "O 50%, P 50%; stretches P–O symmetrically"}, {"frequency_cm-1": 779, "symmetry": "Ag", "allowed_in": "Raman", "gruneisen_parameter": 0.43, "slope_cm-1_per_GPa": 5.6, "kinetic_energy_and_motion": "O 54%, P 46%; stretches P–O symmetrically"}, {"frequency_cm-1": 930, "symmetry": "Au", "allowed_in": "infrared", "gruneisen_parameter": 0.26, "slope_cm-1_per_GPa": 4.0, "kinetic_energy_and_motion": "O 78%, P 22%; stretches P–O antisymmetrically"}, {"frequency_cm-1": 931, "symmetry": "Ag", "allowed_in": "Raman", "gruneisen_parameter": 0.26, "slope_cm-1_per_GPa": 4.0, "kinetic_energy_and_motion": "O 77%, P 23%; stretches P–O antisymmetrically"}, {"frequency_cm-1": 1008, "symmetry": "Au", "allowed_in": "infrared", "gruneisen_parameter": 0.24, "slope_cm-1_per_GPa": 4.0, "kinetic_energy_and_motion": "O 79%, P 21%; stretches P–O"}, {"frequency_cm-1": 1012, "symmetry": "Ag", "allowed_in": "Raman", "gruneisen_parameter": 0.19, "slope_cm-1_per_GPa": 3.2, "kinetic_energy_and_motion": "O 86%; stretches P–O"}, {"frequency_cm-1": 1025, "symmetry": "Au", "allowed_in": "infrared", "gruneisen_parameter": 0.21, "slope_cm-1_per_GPa": 3.6, "kinetic_energy_and_motion": "O 81%, P 19%; stretches P–O"}, {"frequency_cm-1": 1026, "symmetry": "Ag", "allowed_in": "Raman", "gruneisen_parameter": 0.24, "slope_cm-1_per_GPa": 4.1, "kinetic_energy_and_motion": "O 70%, P 30%; stretches P–O"}, {"frequency_cm-1": 1064, "symmetry": "Au", "allowed_in": "infrared", "gruneisen_parameter": 0.2, "slope_cm-1_per_GPa": 3.5, "kinetic_energy_and_motion": "O 72%, P 28%; stretches P–O"}, {"frequency_cm-1": 1072, "symmetry": "Ag", "allowed_in": "Raman", "gruneisen_parameter": 0.18, "slope_cm-1_per_GPa": 3.1, "kinetic_energy_and_motion": "O 58%, P 42%; stretches P–O antisymmetrically"}, {"frequency_cm-1": 1073, "symmetry": "Au", "allowed_in": "infrared", "gruneisen_parameter": 0.13, "slope_cm-1_per_GPa": 2.4, "kinetic_energy_and_motion": "O 59%, P 41%; stretches P–O antisymmetrically"}, {"frequency_cm-1": 1095, "symmetry": "Ag", "allowed_in": "Raman", "gruneisen_parameter": 0.26, "slope_cm-1_per_GPa": 4.8, "kinetic_energy_and_motion": "O 69%, P 31%; stretches P–O"}, {"frequency_cm-1": 1108, "symmetry": "Ag", "allowed_in": "Raman", "gruneisen_parameter": 0.2, "slope_cm-1_per_GPa": 3.8, "kinetic_energy_and_motion": "O 67%, P 33%; stretches P–O"}, {"frequency_cm-1": 1130, "symmetry": "Au", "allowed_in": "infrared", "gruneisen_parameter": 0.22, "slope_cm-1_per_GPa": 4.1, "kinetic_energy_and_motion": "O 64%, P 36%; stretches P–O"}, {"frequency_cm-1": 1178, "symmetry": "Ag", "allowed_in": "Raman", "gruneisen_parameter": 0.17, "slope_cm-1_per_GPa": 3.4, "kinetic_energy_and_motion": "O 61%, P 39%; stretches P–O antisymmetrically"}, {"frequency_cm-1": 1234, "symmetry": "Au", "allowed_in": "infrared", "gruneisen_parameter": 0.12, "slope_cm-1_per_GPa": 2.4, "kinetic_energy_and_motion": "O 63%, P 37%; stretches P–O antisymmetrically"}], "bulk_modulus_GPa": 60, "percent_change_of_axes_for_1_percent_of_volume": {"a": 0.26, "b": 0.24, "c": 0.47}}, "ground_state": {"method": "r²SCAN+U", "program": "dft", "energy_above_hull_meV_per_atom": 0, "magnetic_order": "antiferromagnetic"}, "notes_on_the_results": {"notes": ["A separate calculation of its harmonic spectrum, by frozen waves, found no imaginary mode at its own wavevectors."]}, "run_times": {"this_property": ["r²SCAN+U relaxation in a fixed cell, 9 runs (42 atoms, 72 k-points, spin-polarised): from 57 s (4 steps) to 2.4 min (6 steps) on 16 vCPUs (AMD EPYC), summing to 15 min.", "r²SCAN+U finite-difference Γ-point phonons with their ground state, 3 runs (42 atoms, 24 k-points, spin-polarised): 23 to 35 min each on 16 vCPUs (AMD EPYC), summing to 82 min.", "Together these used 26 vCPU-hours."]}}